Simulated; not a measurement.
{"material": "amorphous Sb₁₇Ge₁₅Te₄₇S₂₁", "family": "selector and phase-change alloys", "design": {"base": "Te", "second": "Sb", "second_percent": 17, "third": "Ge", "third_percent": 15, "fourth": "S", "fourth_percent": 21}, "nominal_atomic_percent": {"Ge": 15.0, "S": 21.0, "Sb": 17.0, "Te": 47.0}, "method": "One cell of this glass, which learned potentials quenched from the melt and DFT then relaxed. One cell's values scatter about the glass's. The melts were cooled under a load, which was chosen to bring six trial glasses near their measured densities. So fast a quench leaves more disorder than a real glass has, and the composition may really crystallise or unmix. VASP then calculated the cells in r²SCAN+rVV10 at one k-point, without spin. A learned potential proposes how the ions follow a strain or a field, and directions in which it slides are pinned. That can leave one cell's modulus a fifth too high. The moduli are Voigt's averages, an upper bound. Neighbours are counted within 0.4 Å of the sum of their covalent radii but not across four-membered rings, and their means are over the atoms. The mean bond length averages each kind of bond's median. The formation energy is from the elements' crystals and molecules, with no correction. The electrons' responses are plain r²SCAN's. The spectrum is of independent electrons on a finer mesh, with the empty bands raised by HSE06's shift. Tauc's line is fitted where α is 100,000 to 400,000 per cm. The index is at 1550 nm, from that spectrum alone. The index leaves out the defects' absorption, below the Tauc gap or under 0.25 eV in r²SCAN. A nearly gapless cell's index can be a fifth from the others'.", "check_against_measurements": {"summary": "Against measurements on chalcogenide films and glasses, this method's mean error, and its root-mean-square error in a change, were: density 3% low and 4% (32 cases, and 1 with no value); Young's modulus 14% low and 20% (32 cases); index 7% high and 11% (18 cases); dielectric constant κ 4% high and 24% (8 cases, and 2 with no value); Tauc gap 22% low and 29% (27 cases). Over amorphous materials of all sorts, they were 1% high and 2% for 50 bond lengths, and 1% high and 13% for 53 coordination numbers. Between like materials the Tauc gap did no better than predicting no change. There were too few cases to judge dielectric constant κ. No formation energy or thermal conductivity was compared.", "properties": {"density": {"bar": "met", "least_change_taken_as_resolved": "10%"}, "Young's modulus": {"bar": "missed, with an error in a change of 20%, against a bar of 13% and 44% for predicting no change", "least_change_taken_as_resolved": "22%"}, "refractive index": {"bar": "missed, with an error in a change of 11%, against a bar of 3.5% and 22% for predicting no change", "least_change_taken_as_resolved": "13%"}, "mean bond length": {"bar": "missed, with an error in a change of 2.7% among films, against a bar of 2% and 22% for predicting no change", "least_change_taken_as_resolved": "4%"}, "mean coordination number": {"bar": "missed, with an error in a change of 13% (15% among films), against a bar of 10% and 69% for predicting no change", "least_change_taken_as_resolved": "17%"}}, "failed": {"Tauc gap, between like materials": "an error in a change of 29%, against a bar of 9% and 24% for predicting no change"}}, "atoms_in_the_cell": {"Ge": 15, "S": 21, "Sb": 16, "Te": 46}, "density_g_per_cm3": 4.97, "youngs_modulus_gpa": 19.768, "mean_coordination": 2.531, "mean_bond_length_angstrom": 2.625, "formation_energy_ev_per_atom": -0.062, "static_dielectric_constant": 18.674, "refractive_index": 3.601, "tauc_gap_ev": 0.915, "bulk_modulus_gpa": 14.661, "shear_modulus_gpa": 7.751, "electronic_dielectric_constant": 11.099, "hse06_gap_between_levels_at_gamma_ev": 0.838, "failures": [], "structure_from_the_learned_potential": {"cubic_cell_side_angstrom": 14.62, "positions_angstrom": {"Ge": [[12.512, 10.695, 0.952], [8.457, 12.662, 4.85], [5.513, 7.075, 1.757], [3.157, 8.398, 14.387], [4.305, 1.819, 2.927], [6.505, 7.88, 5.06], [1.851, 3.687, 4.409], [12.989, 7.995, 10.019], [11.79, 10.936, 11.826], [11.237, 3.672, 8.944], [13.678, 5.545, 3.787], [3.109, 1.294, 6.604], [6.201, 9.006, 0.296], [1.18, 1.938, 0.459], [6.644, 0.418, 5.078]], "S": [[4.965, 8.549, 13.103], [1.273, 5.794, 3.959], [1.775, 3.127, 6.577], [8.907, 0.201, 5.187], [4.035, 3.754, 4.004], [6.511, 1.427, 3.089], [6.225, 12.828, 5.022], [10.51, 4.21, 11.016], [13.089, 3.974, 5.235], [14.615, 10.811, 0.217], [13.112, 4.634, 1.823], [5.409, 8.272, 6.929], [0.766, 2.107, 3.2], [6.753, 5.394, 0.977], [3.435, 6.605, 1.083], [10.295, 10.949, 10.177], [6.917, 9.671, 3.813], [9.034, 12.019, 2.762], [10.044, 5.315, 14.092], [4.898, 6.92, 3.899], [1.368, 7.9, 13.188]], "Sb": [[6.468, 10.377, 7.726], [1.045, 9.218, 5.322], [9.285, 6.828, 12.278], [9.037, 6.19, 1.525], [9.37, 9.718, 3.709], [11.461, 0.072, 8.514], [8.127, 11.408, 11.339], [0.337, 9.644, 9.154], [4.26, 0.409, 13.408], [1.196, 5.557, 14.021], [4.912, 13.82, 9.518], [0.319, 13.003, 13.656], [12.882, 2.515, 3.159], [2.623, 2.663, 10.251], [0.077, 13.143, 6.117], [8.644, 2.528, 11.257]], "Te": [[1.426, 1.138, 12.286], [8.665, 8.953, 14.219], [0.295, 12.159, 3.493], [1.326, 7.413, 7.477], [6.95, 5.182, 11.779], [10.66, 7.831, 8.785], [10.98, 12.106, 13.981], [9.659, 3.668, 2.761], [9.646, 10.865, 6.318], [8.237, 2.35, 14.096], [3.769, 10.976, 8.531], [12.146, 11.978, 3.199], [7.14, 14.458, 13.904], [3.303, 6.693, 10.171], [4.06, 2.805, 0.481], [6.959, 9.125, 10.177], [2.998, 10.565, 1.253], [1.979, 11.678, 11.674], [1.98, 0.156, 8.649], [4.764, 12.304, 11.968], [12.678, 1.379, 12.448], [13.331, 2.136, 9.105], [2.272, 14.038, 0.9], [13.538, 10.472, 6.81], [12.348, 8.484, 12.506], [14.096, 5.636, 10.124], [13.712, 12.151, 10.605], [8.71, 6.633, 5.632], [11.625, 5.712, 7.32], [12.376, 8.043, 1.218], [12.346, 14.548, 5.639], [5.609, 11.428, 1.006], [13.425, 5.022, 12.706], [4.544, 5.001, 8.423], [9.56, 2.052, 7.819], [7.822, 4.171, 4.711], [3.155, 14.526, 4.397], [5.685, 1.732, 7.148], [3.372, 4.791, 12.35], [12.594, 7.898, 4.026], [5.262, 1.798, 10.91], [10.376, 0.137, 11.53], [12.976, 0.64, 0.51], [7.229, 5.432, 9.015], [7.752, 13.285, 9.245], [3.056, 11.168, 5.862]]}}, "structure_relaxed_by_dft": {"cubic_cell_side_angstrom": 14.738, "positions_angstrom": {"Ge": [[12.647, 10.849, 0.971], [8.526, 12.794, 4.873], [5.543, 7.169, 1.781], [3.182, 8.447, 14.554], [4.455, 1.905, 2.854], [6.427, 8.001, 5.141], [1.852, 3.7, 4.286], [13.096, 8.017, 10.123], [11.898, 10.995, 11.864], [11.17, 3.558, 9.227], [13.761, 5.532, 3.744], [3.187, 1.372, 6.505], [6.262, 9.123, 0.341], [1.17, 1.831, 0.247], [6.805, 0.522, 5.052]], "S": [[4.98, 8.681, 13.268], [1.254, 5.783, 3.754], [1.75, 3.119, 6.453], [9.054, 0.208, 5.188], [4.051, 3.823, 3.939], [6.682, 1.628, 3.099], [6.287, 13.072, 4.939], [10.532, 4.087, 11.321], [13.28, 3.97, 5.23], [0.048, 10.904, 0.326], [13.144, 4.573, 1.808], [5.228, 8.473, 6.936], [0.828, 2.057, 3.12], [6.842, 5.496, 1.053], [3.506, 6.582, 1.026], [10.352, 10.856, 10.233], [6.942, 9.781, 3.886], [9.163, 12.036, 2.834], [10.115, 5.426, 14.313], [4.877, 7.011, 3.917], [1.351, 7.98, 13.372]], "Sb": [[6.349, 10.562, 7.711], [0.915, 9.285, 5.265], [9.326, 6.853, 12.444], [9.092, 6.402, 1.57], [9.403, 9.764, 3.862], [11.624, 14.73, 8.558], [8.191, 11.453, 11.298], [0.368, 9.579, 9.182], [4.367, 0.527, 13.43], [1.103, 5.648, 14.202], [4.963, 14.03, 9.444], [0.468, 12.96, 13.666], [13.095, 2.447, 3.19], [2.644, 2.786, 10.285], [0.132, 13.232, 6.16], [8.692, 2.391, 11.686]], "Te": [[1.434, 1.106, 12.21], [8.696, 9.124, 14.186], [0.312, 12.361, 3.492], [1.036, 7.37, 7.309], [6.936, 5.293, 12.083], [10.77, 7.799, 8.895], [11.098, 12.172, 14.059], [9.915, 4.086, 3.028], [9.657, 11.029, 6.422], [8.503, 2.184, 14.516], [3.644, 11.268, 8.493], [12.269, 12.167, 3.216], [7.172, 14.542, 14.162], [3.512, 6.882, 10.568], [4.286, 2.884, 0.444], [6.961, 9.226, 10.091], [3.14, 10.375, 1.615], [2.252, 11.501, 11.851], [2.06, 0.275, 8.588], [4.833, 12.515, 11.977], [12.839, 1.153, 12.442], [13.37, 2.146, 9.306], [2.453, 14.13, 0.746], [13.687, 10.606, 6.914], [12.475, 8.562, 12.626], [14.255, 5.656, 10.232], [13.879, 12.148, 10.699], [8.522, 6.688, 5.937], [11.472, 5.533, 7.536], [12.367, 8.189, 1.304], [12.49, 14.693, 5.732], [5.528, 11.549, 0.966], [13.508, 5.042, 12.797], [4.529, 5.3, 8.631], [9.584, 1.915, 8.038], [7.783, 4.296, 4.702], [3.335, 14.668, 4.3], [5.744, 1.83, 7.091], [3.274, 4.793, 12.505], [12.677, 7.883, 4.093], [5.302, 1.958, 10.822], [10.427, 0.037, 11.591], [13.375, 0.521, 0.455], [7.251, 5.406, 9.324], [7.804, 13.34, 9.202], [2.97, 11.326, 5.802]]}}, "run_times": ["melt and quench on a learned NEP in LAMMPS, and an anneal on PET-MAD-S 1.6, 6 runs (98 to 102 atoms): 1,481 to 1,563 s each on 4 vCPUs (AMD EPYC).", "r²SCAN+rVV10 relaxation in VASP, 6 runs (98 to 102 atoms): 431 to 2,203 s each on 16 vCPUs (Intel Xeon).", "r²SCAN response to a field in VASP, 4 runs (98 to 102 atoms): 1,371 to 12,313 s each on 16 vCPUs (AMD EPYC, Intel Xeon).", "r²SCAN+rVV10 force constants in VASP, 3 runs (98 to 102 atoms): 508 to 879 s each on 16 vCPUs (AMD EPYC, Intel Xeon).", "r²SCAN+rVV10 elastic constants in VASP, 6 runs (98 to 102 atoms): 858 to 1,607 s each on 16 vCPUs (AMD EPYC, Intel Xeon).", "HSE06 levels in VASP, 4 runs (98 to 102 atoms): 191 to 247 s each on 16 vCPUs (Intel Xeon).", "r²SCAN optical spectrum in VASP, 4 runs (98 to 102 atoms): 481 to 711 s each on 16 vCPUs (Intel Xeon)."]}